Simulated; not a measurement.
{"formula": "Y7RuS5", "space_group": "Cmc2_1", "property": "Mössbauer parameters", "of": {"nucleus": "99Ru"}, "method": {"name": "r²SCAN", "program": "dft", "known_error": "In our tests its isomer shifts missed 11 measured ones by 0.06 mm/s on average, of a range of 1.9."}, "notes": ["The parameters are for atoms at rest. Velocities are for the γ ray of 89.4 keV. The coupling is eQVzz, for the excited level's tabulated quadrupole moment Q of +231 mb (Stone, IAEA, INDC(NDS)-0833, 2021).", "The isomer shift is against Ru metal, from the density at the nucleus by a straight line that is fitted to the measured shifts of 11 sites. Four of those are complex ions, which we calculated in salts of our own choice. We haven't compared this nucleus's calculated couplings with measured ones."], "values": {"sites": {"Ru": {"isomer_shift_mm_per_s": 0.06, "quadrupole_coupling_mm_per_s": -0.96, "Vzz_1e21_V_per_m2": -12.4, "asymmetry": 0.14, "Vzz_axis": "at 90° to its shortest bond (to Y)"}}}, "structure": {"cell": {"a": 3.855, "b": 12.867, "c": 23.615}, "sites": [["Y", "4a", 0, 0.0398, 0], ["Y", "4a", 0, 0.1312, 0.2831], ["Y", "4a", 0, 0.1446, 0.7121], ["Y", "4a", 0, 0.2984, 0.0699], ["Y", "4a", 0, 0.3107, 0.9289], ["Y", "4a", 0, 0.3989, 0.3671], ["Y", "4a", 0, 0.4176, 0.6399], ["Ru", "4a", 0, 0.308, 0.4907], ["S", "4a", 0, 0.0452, 0.3885], ["S", "4a", 0, 0.0567, 0.6076], ["S", "4a", 0, 0.218, 0.1776], ["S", "4a", 0, 0.231, 0.8196], ["S", "4a", 0, 0.4911, 0.2507]], "relaxed_in": "r²SCAN", "starting_structure": "a calculated one from the Alexandria database"}, "ground_state": {"method": "r²SCAN", "program": "dft", "energy_above_hull_meV_per_atom": 4, "magnetic_order": "none"}, "notes_on_the_results": {"notes": ["By Löwdin's projections, Ru's d orbitals hold 7.53 electrons, and dxy + dx²−y² − (dxz + dyz)/2 − dz² is +0.07, with z along the axis of Vzz. These counts move charge from anions to cations, so they compare only between sites with like neighbours, and to about 0.03 electron. A positive imbalance makes Vzz more positive, but uneven p orbitals, which aren't counted, often outweigh it."]}, "run_times": {"this_property": ["r²SCAN single point with electric field gradients, 2 runs (26 atoms): 28 s (96 k-points) and 52 s (216 k-points) on 16 vCPUs (AMD EPYC).", "r²SCAN single point (26 atoms, 216 k-points): 75 s on 16 vCPUs (AMD EPYC).", "Together these used 41 vCPU-minutes."]}}